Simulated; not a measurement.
{"formula": "Sc6AuC4", "space_group": "Cmcm", "property": "optical response and colour of a metal", "method": {"name": "r²SCAN", "program": "dft", "known_error": "In our tests on 21 metals, its reflectance near 633 nm missed the measured one by 4 percentage points in the median, but by 19 to 28 in copper, TiN and AuAl₂, and in an earlier test by 38 in VN."}, "notes": ["The spectrum is that of independent particles, without local fields or spin–orbit coupling. The free electrons' damping isn't calculated, but taken as 0.1 eV. The transitions between bands are smeared by 0.1 eV, and their lifetimes, which would smooth peaks and dips, are left out.", "A reflectance is a flat surface's at normal incidence, and the colour is that of its mirror reflection in daylight. They and ε are means over polarisations. The film is free-standing and has that mean ε, and the sunlight is AM1.5G. The sphere is far smaller than the wavelength, and a value for a range is a mean over photon energy.", "The lowest plasmon is taken as the first energy at which ε₁ rises through zero with an ε₂ under 2, or under 5 if that zero is sharp. The strongest peak of energy loss can lie far higher. Over 8 eV ε₁ often grazes zero, so the plasmon can be many eV wide, and another zero could have counted. Its energy hasn't been tested against measurement."], "structure": {"cell": {"a": 3.438, "b": 11.165, "c": 17.611}, "sites": [["Sc", "4a", 0, 0, 0], ["Sc", "4c", 0, 0.1619, 0.25], ["Sc", "8f", 0, 0.2703, 0.5747], ["Sc", "8f", 0, 0.4701, 0.1437], ["Au", "4c", 0, 0.8567, 0.25], ["C", "8f", 0, 0.0938, 0.1315], ["C", "8f", 0, 0.3626, 0.0408]], "relaxed_in": "r²SCAN", "starting_structure": "a calculated one from the Alexandria database"}, "values": {"unscreened_plasma_energy_of_free_electrons_eV": 2.09, "least_unscreened_plasma_energy_over_polarisations_eV": 0.92, "polarisation_of_plasmon_and_onset": "along a", "lowest_plasmon_eV": 12.65, "interband_onset_eV": null, "reflectance_percent": {"450 nm": 43, "550 nm": 45, "633 nm": 46, "650 nm": 47}, "permittivity_at_633_nm": {"ε1": 4.7, "ε2": 15}, "interband_ε2": {"0.5 eV": 14, "0.75 eV": 19, "1 eV": 23, "1.25 eV": 19, "1.5 eV": 16, "2 eV": 15, "3 eV": 8.8, "5 eV": 6.9}, "colour_CIELAB": {"L*": 73, "a*": -2, "b*": 2, "C*": 3}, "sunlight_absorbed_by_an_opaque_piece_percent": 53, "daylight_through_a_10_nm_film_percent": 29, "width_of_hyperbolic_range_eV": 0.11, "absorption_of_a_small_sphere_in_water_um2_per_um3": {"400 to 700 nm": 19, "700 to 1350 nm": 5.7}, "mean_interband_ε2_from_800_to_2500_nm": 19}, "ground_state": {"method": "r²SCAN", "program": "dft", "energy_above_hull_meV_per_atom": 64, "magnetic_order": "none"}, "notes_on_the_results": {"notes": ["The free electrons' plasma energy is 2.09 eV (3.3 along a, 1.2 along b and 0.9 along c). The plasmon is given for light polarised along a, where the crystal conducts best. That polarisation's ε₁ first rises through zero at 0.55 eV, but with an ε₂ of 23 that is too damped to count as a plasmon. The lowest zero that is sharp, or has little loss, is the plasmon at 12.65 eV.", "Up to 8 eV, the mean ε₂ of the transitions between bands has local peaks of 23 at 1.0 eV and 8.5 at 5.7 eV. For light polarised along a, the ε₂ of the transitions between bands is already over 1 at 0.3 eV, the lowest energy that is looked at, so no onset is given. A clear window, in which it stays under 1 just above the plasmon, is looked for only where the plasmon lies under 5 eV.", "At 633 nm, depending on the polarisation, it reflects 44% along a, 45% along b and 48% along c, a contrast of 4 points.", "The absorption of a small sphere of it in water has no strong, clear peak between 0.5 and 5 eV, but rises to 48 μm² per μm³ by 5 eV. The sphere's plasmon needs ε₁ near −3.5 and a small ε₂.", "From 0.31 eV to 0.42 eV the crystal is hyperbolic: ε₁ is negative for one polarisation and positive for another, and in both larger in size than ε₂. The loss matters least at 0.38 eV, where ε is −37 + 26i along a, 7.9 + 34i along b and 16 + 12i along c. Its lower end is set by the positive ε₁, and just beyond it ε is 16 + 16i along c. Its upper end is set by the negative ε₁, and just beyond it ε is −21 + 22i along a."]}, "run_times": {"this_property": ["r²SCAN single point with independent-particle optics (22 atoms, 216 k-points, 108-point k-mesh for the optics, 264 bands, k·p interpolation between the k-points): 77 s on 16 vCPUs (Intel Xeon)."]}}